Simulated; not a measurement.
{"formula": "SiC", "space_group": "P6_3mc", "property": "lattice thermal conductivity", "of": {"temperature_K": 300}, "method": {"name": "the phonons' Boltzmann equation with three-phonon, four-phonon and isotope scattering, and wave-like tunnelling between branches, on forces from r²SCAN", "program": "Our DFT code, phono3py 4.13 and FourPhonon 1.3, with our own scripts for the force constants", "known_error": "In our test of r²SCAN near 300 K on 44 crystals that are bonded in three dimensions, it lay typically 13% above single crystals' measured values and 50% above polycrystals', and one in ten was off by a factor of 2."}, "notes": ["The conductivity is a mean over directions, for the perfect lattice as it is at 0 K, whether or not that survives to this temperature.", "The force constants were fitted to the forces in 108 randomly displaced supercells, with Born charges found by perturbation theory in our DFT code with r²SCAN.", "The strongest bonds set the cubic forces' share, which says little of a loosely held atom.", "The carriers' medians are weighted by the heat that each mode carries, and that of the free path needn't be the product of the other two. These medians follow whichever modes still carry the heat, so more scattering can raise them.", "Branches are counted from the lowest at each wavevector.", "The phonons' mesh has 1,445 wavevectors, and a listed mode's share of the heat is that of all its equivalent wavevectors together. The modes nearest Γ also stand for the longer waves that the mesh misses, so their shares, and those of the lowest frequencies, depend on the mesh.", "The grains' walls are taken to scatter every phonon.", "Wavevectors q are in the reciprocal axes of the conventional cell.", "The remaining notes are on the crystal's structure and ground state.", "A crystal with this formula and space group has been made, but this one began from another, predicted structure, and needn't have the same arrangement of atoms.", "The gap in r²SCAN is typically 20 to 30% too narrow, by our tests."], "caution": "The crystal's structure or ground state is in some doubt; see the notes after the results.", "values": {"conductivity_W_per_m_K": 400, "conductivity_by_axis_W_per_m_K": {"a": 420, "b": 420, "c": 340}, "isotopically_pure_conductivity_W_per_m_K": 450, "conductivity_in_100_nm_grains_W_per_m_K": 91, "lattice_thermal_diffusivity_mm2_per_s": 180, "isochoric_heat_capacity_MJ_per_m3_K": 2.14, "heat_carriers": {"median_free_path_nm": 710, "median_speed_km_per_s": 7.2, "median_lifetime_ps": 78, "percent_of_heat_capacity_that_carries_half_the_heat": 1.8}, "frequency_below_which_heat_is_carried_cm-1": {"50%": 175, "90%": 362}, "percent_of_heat_by_frequency_cm-1": {"0 to 50": 4, "50 to 100": 18, "100 to 150": 17, "150 to 200": 18, "200 to 250": 10, "250 to 300": 12, "300 to 350": 9, "350 to 400": 5, "400 to 450": 3, "over 450": 4}, "percent_of_heat_by_branch": {"1": 26, "2": 23, "3": 20, "4": 7, "5": 7, "6": 3, "7 to 24": 14}, "modes_that_carry_the_most_heat": [{"branch": 3, "at": "q = (1/17, 0, 1/5)", "equivalent_wavevectors": 12, "frequency_cm-1": 118, "speed_km_per_s": 12, "lifetime_ps": 230, "percent_of_heat": 5.1}, {"branch": 1, "at": "q = (1/17, 0, 0)", "equivalent_wavevectors": 6, "frequency_cm-1": 54, "speed_km_per_s": 7.3, "lifetime_ps": 900, "percent_of_heat": 4.6}, {"branch": 2, "at": "q = (1/17, 0, 0)", "equivalent_wavevectors": 6, "frequency_cm-1": 58, "speed_km_per_s": 7.7, "lifetime_ps": 810, "percent_of_heat": 4.5}, {"branch": 1, "at": "q = (1/17, 0, 1/5)", "equivalent_wavevectors": 12, "frequency_cm-1": 75, "speed_km_per_s": 7.5, "lifetime_ps": 350, "percent_of_heat": 3.2}, {"branch": 3, "at": "q = (1/17, 0, 0)", "equivalent_wavevectors": 6, "frequency_cm-1": 95, "speed_km_per_s": 13, "lifetime_ps": 170, "percent_of_heat": 2.6}, {"branch": 3, "at": "q = (1/17, 1/17, 1/5)", "equivalent_wavevectors": 12, "frequency_cm-1": 174, "speed_km_per_s": 11, "lifetime_ps": 120, "percent_of_heat": 1.9}, {"branch": 2, "at": "q = (0, 0, 1/5)", "equivalent_wavevectors": 2, "frequency_cm-1": 48, "speed_km_per_s": 7.2, "lifetime_ps": 1100, "percent_of_heat": 1.8}, {"branch": 1, "at": "q = (0, 0, 1/5)", "equivalent_wavevectors": 2, "frequency_cm-1": 48, "speed_km_per_s": 7.2, "lifetime_ps": 1100, "percent_of_heat": 1.8}], "heat_capacity_weighted_anharmonic_linewidth_percent_of_frequency": 0.13, "cubic_forces_at_classical_thermal_displacements_percent_of_harmonic": 10, "four_phonon_percent_of_heat_carrying_phonons_scattering": 1, "tunnelling_percent_of_conductivity": 0}, "measured": ["Measured: thermal conductivity 5 W/(cm K), or 500 W/(m K) (4H).", "Measured: thermal conductivity 471 W/(m K) (4H, single crystal, in the basal plane, 300 K, semi-insulating).", "Measured: thermal conductivity 345 W/(m K) (4H, single crystal, along c, 300 K, semi-insulating).", "Measured: thermal conductivity 4.9 W/(cm K) (4H, very high purity, lightly n-type).", "Measured: thermal conductivity 4.8 W/(cm K) (4H, single crystal, 5e+15 carriers per cm³, in the basal plane, 298 K, n-type, steady-state temperature difference).", "Measured: thermal conductivity 324 W/(m K) (4H, single crystal, along c, 300 K, semi-insulating)."], "structure": {"cell": {"a": 3.078, "c": 10.076}, "sites": [["Si", "2a", 0, 0, 0], ["Si", "2b", "1/3", "2/3", 0.25], ["C", "2a", 0, 0, 0.1874], ["C", "2b", "1/3", "2/3", 0.4381]], "relaxed_in": "r²SCAN", "starting_structure": "a calculated one from the Alexandria database"}, "ground_state": {"method": "r²SCAN", "program": "our DFT code", "energy_above_hull_meV_per_atom": 0, "magnetic_order": "none"}, "notes_on_the_results": {"notes": ["The conductivity would be 1% higher without four-phonon scattering, and 4% lower in the relaxation-time approximation.", "Our own correction for the longest sound waves, which phono3py's mesh samples poorly, gives 11% of the conductivity.", "A separate calculation of its harmonic spectrum, by frozen waves, found no imaginary mode at its own wavevectors.", "The remaining notes are on the crystal's structure and ground state.", "Another structure of this formula is level with the crystal within the error of its estimate. The estimate rests on a stored DFT result in VASP's r²SCAN, shifted by a fit to the scale of our DFT code's r²SCAN. Only the shift depends on a structure that a learned potential relaxed."]}, "run_times": {"this_property": ["Drawing of randomly displaced supercells: 1 s on 4 vCPUs (Intel Xeon).", "Our DFT code, r²SCAN single point, 82 runs: from 4 s (24 atoms, 18 k-points) to 15 s (32 atoms, 24 k-points) on 4 vCPUs, summing to 13 min.", "Our DFT code, r²SCAN single point, 30 runs: from 3 s (24 atoms, 75 k-points) to 13 s (40 atoms, 24 k-points) on 16 vCPUs, summing to 3.3 min.", "Our DFT code, r²SCAN DFPT permittivity and Born charges with their ground state (8 atoms, 192 k-points, 256-point k-mesh for the field's response in a reduced basis): 39 s on 4 vCPUs (AMD EPYC).", "phono3py and FourPhonon, phonon Boltzmann transport with three-phonon scattering and randomly sampled four-phonon processes, after a fit of force constants to given forces (8 atoms, 1,445 three-phonon q-points): 3.8 min on 16 vCPUs (AMD EPYC).", "Together these used 2.8 vCPU-hours."]}}